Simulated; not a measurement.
{"formula": "La8Co4In", "space_group": "C2/m", "property": "magnetic ground state among collinear orders", "method": {"name": "r²SCAN", "program": "dft", "known_error": "On metals of V to Ni other than oxides and halides in our tests, it told rightly whether a magnet has a net moment or is an antiferromagnet in 82 of 96, made strong magnets' net moments 14% too large on average, and gave moments to 13 of 22 that have no magnetic order. Its competing phases and elements may have used any of our builds. Put on one zero, their energies agreed within 0.13 meV per atom in nine of ten, but about one magnetic run in fifty ended in another state."}, "notes": ["The moments are spins alone, and a site's is that within a sphere whose radius is about 0.4 of its atom's shortest bond.", "A label such as La3 counts that element's sites, in the structure's order.", "Moments that are too large can reverse the polarisation's sign, as they do in iron.", "r²SCAN puts the magnetic metals Cr, Fe and Co too low in energy beside many of their compounds, so one that has been made can seem unstable, most of all where that element is among its competing phases.", "In our tests r²SCAN made most magnetic metals' net moments too large, a few by over half. A weak moment can be several times too large, and even a large one may not be real."], "caution": "Some of these results are doubtful; see the notes after them.", "structure": {"cell": {"a": 16.939, "b": 4.512, "c": 12.201, "beta": 129.18}, "sites": [["La", "4i", 0.0506, 0, 0.6961], ["La", "4i", 0.3201, 0, 0.9577], ["La", "4i", 0.3064, 0, 0.38], ["La", "4i", 0.4006, 0, 0.7241], ["Co", "4i", 0.1763, 0, 0.4721], ["Co", "4i", 0.3683, 0, 0.1958], ["In", "2a", 0, 0, 0]], "relaxed_in": "r²SCAN", "starting_structure": "a calculated one from the Alexandria database"}, "values": {"magnetic_order": "ferromagnetic", "kind_of_order_is_decided_in_this_method": false, "net_moment_μB_per_formula_unit": 0.56, "magnetisation_T": 0.018, "site_moments_μB": {"La3": -0.11, "La4": -0.11, "Co1": 0.96, "Co2": -0.05, "In": 0.05}, "spin_polarisation_at_fermi_level_percent": -3, "list_of_orders": [{"order": "parallel spins", "energy_meV_per_magnetic_atom": 0}, {"order": "spins opposed in none of the Co1–Co1 pairs at 3.11 Å, all at 6.42 Å and none at 9.02 Å", "energy_meV_per_magnetic_atom": 1.4}, {"order": "spins opposed in none of the Co1–Co1 pairs at 3.11 Å, all at 6.42 Å and all at 9.02 Å", "energy_meV_per_magnetic_atom": 5.5}, {"order": "spins opposed in none of the Co1–Co1 pairs at 3.11 Å, none at 6.42 Å and all at 9.02 Å", "energy_meV_per_magnetic_atom": 7.7}, {"order": "spins opposed in all of the Co1–Co1 pairs at 3.11 Å, none at 6.42 Å and none at 9.02 Å (0.3 μB on Co)", "energy_meV_per_magnetic_atom": 31}]}, "ground_state": {"method": "r²SCAN", "program": "dft", "energy_above_hull_meV_per_atom": 110}, "notes_on_the_results": {"notes": ["By their coarse meshes of k-points, the list's energies can be several meV off.", "The polarisation is averaged over about 0.1 eV, and is negative since it favours the minority spin.", "The crystal's relaxation moved far from the starting structure.", "The magnetic order is undecided, since the lowest states are too close to rank with confidence. One of them has opposed spins and no net moment, and the values are for another.", "This is the lowest state found from 19 collinear starts. The list's distances and energies, per magnetic atom, are from rougher runs with fewer k-points, on the structure relaxed from parallel spins. With the full k-points, and relaxed only where that promised a gain, the best other state lies 0.5 meV per magnetic atom higher. The list leaves out further states, from +16.9 up. The atoms that count as magnetic here are half of the Co."]}}